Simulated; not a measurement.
{"formula": "MgMo3S4", "space_group": "P-1", "property": "large polarons", "method": {"name": "r²SCAN, by Fröhlich's model and Feynman's solution of it, from the band masses, the Born charges and the vibrations at Γ", "program": "dft", "known_error": "In our tests on six simple semiconductors and halides, the electrons' coupling lay within 20% of the value that follows from measurements in five (listed by Devreese, arXiv:cond-mat/0004497) and was half of it in CuCl (whose measured phonon we took from memory), and holes, edges of d or f bands and compounds of Pb, Bi or Po weren't tested."}, "notes": ["Masses are in electron masses, at the polar phonons' energy from each band edge, and α is the Fröhlich coupling. The model leaves out short-range forces, which can trap a carrier whatever its α.", "Here k is in the reciprocal vectors of the cell that is given.", "The remaining notes are on the crystal's structure and ground state.", "The gap in r²SCAN is typically 20 to 30% too narrow, by our tests."], "caution": "Some of these results are doubtful; see the notes after them.", "values": {"electron_frohlich_coupling": null, "electron_polaron_binding_meV": null, "electron_polaron_mass_m_e": null, "hole_frohlich_coupling": null, "hole_polaron_binding_meV": null, "hole_polaron_mass_m_e": null, "mean_longitudinal_polar_phonon_meV": 24}, "structure": {"cell": {"a": 6.691, "b": 6.627, "c": 6.571, "alpha": 98.09, "beta": 90.94, "gamma": 100.07}, "sites": [["Mg", "2i", 0.1026, 0.291, -0.0169], ["Mo", "2i", 0.2359, 0.0313, 0.4164], ["Mo", "2i", 0.3962, 0.7282, 0.5411], ["Mo", "2i", 0.4562, 0.0957, 0.7694], ["S", "2i", 0.1128, 0.8767, 0.7312], ["S", "2i", 0.2101, 0.673, 0.2027], ["S", "2i", 0.2894, 0.3616, 0.636], ["S", "2i", 0.402, 0.2061, 0.1441]], "relaxed_in": "r²SCAN", "starting_structure": "a calculated one from the Materials Project"}, "ground_state": {"method": "r²SCAN", "program": "dft", "energy_above_hull_meV_per_atom": 0, "magnetic_order": "none"}, "notes_on_the_results": {"notes": ["ε∞ is 11.49 and ε₀ is 19.2, and 1/ε∞ − 1/ε₀, as a mean over directions, is 0.0340. The longitudinal polar modes that screen most lie between 12 and 49 meV. One mean stands for them only roughly.", "Electrons, at a point near k = (0.53, −0.23, 0.15): the conductivity mass is 0.76, and α uses ⟨√m⟩² = 0.81. Summed over the polar modes, α is 0.79, and with a mean phonon of 23 meV the length √(ħ/2mω) is 14.2 Å. The polaron is bound by 18.8 meV, and its mass is 0.87. By direction and band, the masses run from about 0.53 to 1.7 or more, so one mass stands for them only roughly. None of these numbers for the electrons counts as a value, since in r²SCAN another valley at a point near k = (−0.18, 0.44, 0.26), or a flat stretch of the band, lies within 0.05 eV of their edge, and the model leaves that out.", "Holes, at a point near k = (0.17, 0.1, 0.27): the conductivity mass is 1.1, and α uses ⟨√m⟩² = 1.2. Summed over the polar modes, α is 0.94, and with a mean phonon of 24 meV the length √(ħ/2mω) is 11.7 Å. The polaron is bound by 22.6 meV, and its mass is 1.3. None of these numbers for the holes counts as a value, since in r²SCAN another valley at a point near k = (0.27, 0.24, −0.06), or a flat stretch of the band, lies within 0.05 eV of their edge, and the model leaves that out.", "With so narrow a calculated gap, ε∞ and a light band's mass can be far off, and the polarons' values with them.", "The remaining notes are on the crystal's structure and ground state.", "The crystal's relaxation moved far from the starting structure."]}, "run_times": {"this_property": ["r²SCAN DFPT Γ-point phonons, permittivity and Born charges with their ground state (16 atoms, 90 k-points, further k-points of its own for the field's response): 74 s on 16 vCPUs (AMD EPYC).", "r²SCAN single point with band energies, 5 runs (16 atoms, 36 k-points): from 7 s (bands at 30 k-points) to 38 s (bands at 393 k-points) on 16 vCPUs (Intel Xeon), summing to 92 s.", "r²SCAN single point with band energies, 4 runs (16 atoms, 36 k-points): from 14 s (bands at 1 k-point) to 20 s (bands at 15 k-points) on 4 vCPUs (Intel Xeon), summing to 71 s.", "Together these used 49 vCPU-minutes."]}}